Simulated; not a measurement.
{"formula": "BaSn2O3", "space_group": "C2/c", "property": "relaxed structure and formation energy", "method": {"name": "r²SCAN", "program": "dft", "known_error": "On oxides and halides in our tests, it missed measured formation enthalpies by 0.07 eV per atom and volumes by 1% on average. Its competing phases and elements may have used any of our builds. Put on one zero, their energies agreed within 0.13 meV per atom in nine of ten, but about one magnetic run in fifty ended in another state."}, "notes": ["The values with spin–orbit coupling rest on a further run, with no atom moved. All the others leave it out.", "The hull is built from a list of measured and predicted phases of these elements, in the same method. Most of those were relaxed by a learned potential and then loosely by DFT, which in a few left the potential's cell as it was.", "A label such as O1 counts that element's sites, in the structure's order.", "The formation energy is relative to bcc Ba, grey Sn and O₂ molecules.", "Our list of phases has no other structure of this formula, so none was compared.", "The gap in r²SCAN is typically 20 to 30% too narrow, by our tests."], "structure": {"cell": {"a": 5.69, "b": 10.822, "c": 8.15, "beta": 90.79}, "sites": [["Ba", "4e", 0, 0.0126, 0.25], ["Sn", "8f", 0.0063, 0.3238, 0.5065], ["O", "4e", 0, 0.6283, 0.25], ["O", "8f", 0.1341, 0.1419, 0.5191]], "relaxed_in": "r²SCAN", "before_relaxation": {"source": "a calculated one from the Open Quantum Materials Database", "space_group": "P-1", "cell": {"a": 5.679, "b": 6.074, "c": 8.086, "alpha": 88.56, "beta": 89.51, "gamma": 63.35}, "sites": [["Ba", "2i", 0.0247, 0.4698, 0.2484], ["Sn", "2i", 0.3189, 0.8488, 0.5091], ["Sn", "2i", 0.3267, 0.8488, 0.0019], ["O", "2i", 0.0135, 0.2152, 0.5232], ["O", "2i", 0.2769, 0.2162, 0.9765], ["O", "2i", 0.368, 0.7362, 0.7573]]}}, "values": {"formation_energy_eV_per_atom": -1.969, "energy_above_hull_meV_per_atom": 83, "cohesive_energy_eV_per_atom": 4.82, "band_gap_eV": 1.37, "gap_is_direct": false, "least_direct_gap_eV": 1.79, "density_g_per_cm3": 5.6, "volume_Å3_per_atom": 20.91, "magnetic_order": "none", "formation_energy_with_spin_orbit_eV_per_atom": -1.963, "band_gap_with_spin_orbit_eV": 1.37, "least_direct_gap_with_spin_orbit_eV": 1.79, "dimensions_of_bonding": 3, "is_polar": false, "nearest_neighbours_Å": {"Sn–O": 2.05, "Ba–O": 2.64}, "neighbours": {"Ba": "6 O (2 at 2.64, 2 at 2.70 and 2 at 3.11 Å)", "Sn": "3 O (1 at 2.05, 1 at 2.09 and 1 at 2.10 Å) [distorted SnO₃ trigonal pyramid]", "O1": "2 Sn at 2.05 Å (151° apart) and 2 Ba at 3.11 Å", "O2": "2 Sn at 2.09 and 2.10 Å (100° apart) and 2 Ba at 2.64 and 2.70 Å"}, "shortest_distances_of_other_pairs_Å": {"Sn–Sn": 3.2, "Ba–Sn": 3.85}, "lowest_mixture_of_other_formulas": [{"formula": "BaSnO3", "space_group": "Pm-3m", "share_of_atoms": 0.833, "formation_energy_eV_per_atom": -2.463, "structure_is_from": "the Materials Project"}, {"formula": "Sn", "share_of_atoms": 0.167}], "energy_above_that_mixture_meV_per_atom": 83}, "notes_on_the_results": {"notes": ["DFT reaches this structure both by itself and after a learned potential has taken the relaxation's first steps. No distortion of lower symmetry was looked for, except any that an order of spins or orbitals brings, so the crystal may be unstable against one.", "The crystal's relaxation began in space group P-1 with 12 atoms in the primitive cell, and ended within 0.03 Å of the higher symmetry of space group C2/c.", "Through its 6 O, Ba shares edges with 2 Ba and 2 Sn, and corners with 2 Ba (Ba–O–Ba 132°) and 8 Sn. Through its 3 O, Sn shares edges with 1 Ba and 1 Sn, and corners with 4 Ba and 1 Sn (Sn–O–Sn 151°).", "The relaxed crystal is itself among the listed phases, one from OQMD.", "No moments survive from a start with parallel spins.", "The band gap is indirect, from a point near k = (0.15, 0, 0.02) to the zone-boundary point k = (0.5, 0.5, −0.5). The least direct gap lies at a point near k = (0.37, 0.46, 0.08). Here k is in the reciprocal axes of the conventional cell."]}, "run_times": {"relaxation_and_ground_state": ["The learned potential PET-MAD, first guess at the structure, which DFT may not use (12 atoms): 16 s on 4 vCPUs (AMD EPYC).", "r²SCAN single point, 3 runs (12 atoms): from 8 s (32 k-points) to 18 s (48 k-points, spin-polarised) on 4 vCPUs (AMD EPYC), summing to 38 s.", "r²SCAN relaxation, 3 runs (12 atoms): from 7 s (32 k-points, 5 steps) to 9 s (168 k-points, 2 steps) on 16 vCPUs (AMD EPYC), summing to 25 s.", "r²SCAN single point with band energies, 3 runs (12 atoms, 48 k-points): from 6 s (bands at 45 k-points) to 9 s (bands at 145 k-points) on 16 vCPUs (AMD EPYC), summing to 23 s.", "r²SCAN single point with band energies (12 atoms, 48 k-points, bands at 15 k-points): 8 s on 4 vCPUs (AMD EPYC).", "r²SCAN+SOC single point with band energies (12 atoms, 32 k-points, bands at 14 k-points): 9 s on 16 vCPUs (AMD EPYC).", "Together these used 19 vCPU-minutes."]}}